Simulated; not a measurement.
{"formula": "Mn2FePd8", "space_group": "C2/m", "property": "plasma frequency and Fermi velocity", "method": {"name": "r²SCAN", "program": "The DFT code and BoltzTraP2 26.3.1", "known_error": "In our tests on 28 metals, its plasma frequencies missed the measured ones by 13% in the median and were mostly too high, most of all in the magnets Fe and FeSn, at 1.7 and 2.6 times the measured."}, "notes": ["BoltzTraP2 interpolated the bands from 3624 irreducible k-points. The sums over the Fermi surface are at 300 K, without spin–orbit coupling. The plasma frequency is Drude's, unscreened. All electrons are taken to have one mean free path λ, which isn't calculated. Correlations that make electrons heavier are left out.", "These are the figures of the magnetic order that is given, and can change much with that order.", "The remaining notes are on the crystal's structure and ground state.", "r²SCAN puts the magnetic metals Cr, Fe and Co too low in energy beside many of their compounds, so one that has been made can seem unstable, most of all where that element is among its competing phases.", "r²SCAN can give a metal moments that are too large, or that the real one lacks, and can choose the wrong order."], "values": {"plasma_frequency_eV": 2.84, "rms_fermi_velocity_1e5_m_per_s": 3.35, "resistivity_times_mean_free_path_1e-16_ohm_m2": 22.7, "lowest_plasma_frequency_eV": 2.68, "highest_plasma_frequency_eV": 3.05, "resistivity_times_mean_free_path_along_best_axis_1e-16_ohm_m2": 20.1, "resistivity_times_mean_free_path_along_worst_axis_1e-16_ohm_m2": 25.8}, "structure": {"cell": {"a": 13.873, "b": 3.969, "c": 6.102, "beta": 105.64}, "sites": [["Mn", "4i", 0.2759, 0, 0.3547], ["Fe", "2a", 0, 0, 0], ["Pd", "4i", 0.0951, 0, 0.4516], ["Pd", "4i", 0.1784, 0, 0.914], ["Pd", "4i", 0.3596, 0, 0.812], ["Pd", "4i", 0.4573, 0, 0.2684]], "relaxed_in": "r²SCAN", "starting_structure": "a calculated one from the Alexandria database"}, "ground_state": {"method": "r²SCAN", "program": "dft", "energy_above_hull_meV_per_atom": 24, "magnetic_order": "antiferromagnetic"}, "notes_on_the_results": {"notes": ["The plasma frequency is 3.05 eV at 3° from c, 2.79 along b and 2.68 at 3° from the normal to the bc plane, with a root mean square of 2.84. On their own k-mesh, these sums have 0.40 states per eV and atom at the Fermi level.", "The resistivity times λ is 20.1 × 10⁻¹⁶ Ω m² at 3° from c, 22.8 along b and 25.8 at 3° from the normal to the bc plane, with a harmonic mean of 22.7."]}, "run_times": {"this_property": ["r²SCAN single point with band energies, 35 runs (22 atoms, 280 k-points, spin-polarised): from 52 s (bands at 72 k-points) to 3.6 min (bands at 227 k-points) on 16 vCPUs, summing to 57 min.", "BoltzTraP2, band interpolation and Boltzmann transport, 4 runs (22 atoms, 24 bands): from 5 s (72 irreducible k-points) to 14 s (1,314 irreducible k-points) on 4 vCPUs (Intel Xeon), summing to 36 s.", "BoltzTraP2, band interpolation and Boltzmann transport (22 atoms, 24 bands, 3,624 irreducible k-points): 44 s on 32 vCPUs (AMD EPYC).", "Together these used 16 vCPU-hours."]}}